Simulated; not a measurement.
{"step": "CH3OH* → CH3O* + H*", "covered_by": "C6H6*, 3 in the cell, or 1.7 a nm²", "abbreviations": {"C6H6": "benzene, C6H6"}, "face": "Mo(110)", "about": "Part of a network of reactions for the thermal atomic layer deposition of Mo on itself. The slab was cut from the crystal at rev-vdW-DF2's lattice (a = 3.149 Å), and is 6.7 Å thick, with its lowest 50% of atoms held. In rev-vdW-DF2's tests of this slab with Cl, CO and an adatom, a finer k-mesh than the energies' moved an energy of adsorption by up to 0.03 eV (1.5%), a wider cell (where the site was the same) by 0.02 eV (0.8%), and more held layers by 0.02 eV (0.9%), where the percentages are of those energies' mean size. ", "method": "Plane-wave PAW DFT in our DFT code. rev-vdW-DF2 made the structures and vibrations, from starts that learned potentials proposed, and r²SCAN+rVV10, optB88-vdW and RPBE are single points on those structures. optB88-vdW is close kin to rev-vdW-DF2, so their agreement shows little. RPBE has no dispersion, so it binds large fragments too weakly, to the slab and to each other. A star marks what is adsorbed. Energies are electronic, with no zero-point energy unless they say so. PET-MAD ran with D3 dispersion. The slab is Mo100, with its lowest 50 atoms held, in a cell of 1.75 nm² by 22.5 Å, with a dipole correction. Its k-mesh is 2×2 shifted for structures and 3×3 for energies, which are extrapolated from a Gaussian smearing of 0.2 eV. Each energy had a search for lower electronic states. rev-vdW-DF2's also tested for a magnet, and the other methods have spin only where it found one. In a bond or a structure the slab's atoms are marked (s) and the layer's (l), and z is from the slab's highest atom under the layer alone. Atoms count as bonded within 1.22 times the sum of their covalent radii plus 0.1 Å, and hollows of different stacking aren't told apart. Wavenumbers are with the slab held still, so by the reduced mass the stretch of a bond to one of its atoms is too low, by up to about half where that atom is much the lighter. The layer is held still too, so the stretch of a heavy atom's bond to one of its light atoms can be several times too low. The layer's copies are spectators, and whatever the equation names is added to them. Every structure has that same count, which stay whole on the slab but are arranged anew, and its energy is taken against the layer alone, as its own search arranged it, which needn't be the lowest way. What is added can squeeze the spectators into the rest of a small cell, which can cost more than on a wide face at this coverage. Only a metal atom that is added, bare or in a complex, may bond to spectators, and not if one of its ligands is their like. Any other bond to one counts as another species, and so as another step. Whether such a layer would form, or last at a process's temperature, isn't tested here. Each reactant and product is at its lowest found, in a cell of its own with the whole layer.", "the_layer_alone_in_rev-vdW-DF2": {"copies_by_their_bonds": {"C to 1 Mo (×3); C to 2 Mo (×2); C to 3 Mo": 3}}, "search": "The learned potential PET-MAD began 18 scans and 40 guesses with the bonds half made, tried tops in 64 further arrangements of the spectators, and refined the lowest. DFT tried 3 of its lowest paths, and a lower one may exist. Moves between sites, of the spectators too, are taken to be faster than the step.", "known_errors": ["Against 15 barriers of small molecules on Ru, Rh, Ir and NiAl, derived from measurements (three are those of functionals that match molecular beams, one of them RPBE), the mean absolute error was 0.41 eV (46% of the mean size) in rev-vdW-DF2, 0.50 (55%) in r²SCAN+rVV10, 0.35 (39%) in optB88-vdW and 0.16 (18%) in RPBE. On average rev-vdW-DF2 put the 7 from the gas 0.56 eV (77%) too low, the 5 splittings on the surface 0.29 eV (31%) too low and the 3 recombinations 0.28 eV (22%) too high. In rev-vdW-DF2, 29 differences between them of over 0.2 eV (0.87 on average) were 58% off, and 86% had the right sign. So rev-vdW-DF2 missed our pass mark (0.2 eV and 25%, with differences under 50% off and 85% right in sign). RPBE met it. Trends between faces are barely tested. No measured case had a halogen, a precursor or a large ligand, or was on Mo or a silicide.", "That check is of clean faces. Among spectators only two values were checked, water's binding among O on Ru and CO's barrier to burning among O on Rh (with 0.44 of a layer, against the measured 0.5), and the mean absolute error was 0.18 eV (20% of the mean size) in rev-vdW-DF2, 0.33 (37%) in r²SCAN+rVV10, 0.18 (21%) in optB88-vdW and 0.27 (30%) in RPBE. These are too few for a pass.", "A lower arrangement may exist. A fragment that is no step's reactant has seldom had such a start.", "Of 161 random states and tops on covered faces, a search twice as long from another seed found one lower by over 0.1 eV for 29 (18%), by 1.12 eV at most, and only a higher one for 25. It found one for 1 of the 2 that had none.", "In 14 random cases with no spin in the narrower cells, VASP's r²SCAN+rVV10 gave the saddles' heights over their two ends within 0.008 eV of this program's on average (1.0% of their mean size), and 0.04 eV at worst."], "outcome": "The top is a saddle that was converged on DFT's forces, with a negative curvature along its mode. DFT relaxations from its two sides gave the structures before and after it. Those could stop at 0.05 eV/Å, so either may be a shelf and no true minimum.", "top_above_the_reactants_eV": {"covered": {"rev-vdW-DF2": 0.29, "r²SCAN+rVV10": 0.3, "optB88-vdW": 0.33, "RPBE": 0.42, "range": "0.13 eV, 39% of their mean size (0.04 eV without RPBE)"}, "clean": {"rev-vdW-DF2": 0.25, "r²SCAN+rVV10": 0.25, "optB88-vdW": 0.28, "RPBE": 0.41}}, "top_above_the_free_molecule_eV": {"covered": {"rev-vdW-DF2": -0.46, "r²SCAN+rVV10": -0.55, "optB88-vdW": -0.47, "RPBE": 0.44, "range": "0.99 eV, 206% of their mean size (0.09 eV without RPBE)", "signs": "differ, but only by RPBE's"}, "clean": {"rev-vdW-DF2": -0.6, "r²SCAN+rVV10": -0.72, "optB88-vdW": -0.59, "RPBE": 0.13}}, "top_above_the_products_eV": {"covered": {"rev-vdW-DF2": 1.84, "r²SCAN+rVV10": 1.97, "optB88-vdW": 1.88, "RPBE": 1.63, "range": "0.34 eV, 19% of their mean size (0.13 eV without RPBE)"}, "clean": {"rev-vdW-DF2": 1.82, "r²SCAN+rVV10": 1.94, "optB88-vdW": 1.86, "RPBE": 1.7}}, "reaction_energy_eV": {"covered": {"rev-vdW-DF2": -1.55, "r²SCAN+rVV10": -1.67, "optB88-vdW": -1.55, "RPBE": -1.21, "range": "0.46 eV, 31% of their mean size (0.12 eV without RPBE)", "signs": "agree"}, "clean": {"rev-vdW-DF2": -1.57, "r²SCAN+rVV10": -1.69, "optB88-vdW": -1.58, "RPBE": -1.29}}, "rise_of_the_top_from_the_clean_face_eV": {"rev-vdW-DF2": 0.14, "r²SCAN+rVV10": 0.16, "optB88-vdW": 0.12, "RPBE": 0.3, "range": "0.18 eV, 100% of their mean size (0.04 eV without RPBE)", "signs": "agree"}, "rates": {"about": "By transition-state theory, at kT/h over the highest in free energy of the top and the two sides, with no tunnelling, diffusion or count of equivalent paths. Where two fragments meet, a constant is per site, and is to be multiplied by both coverages. The adsorbate's atoms vibrate harmonically on a rigid slab, with imaginary modes and those under 50 cm⁻¹ raised to that, which understates the entropy of what is loosely bound. They leave out the layer's own vibrations and the entropy of its arrangements.", "°C": [200, 300, 400], "forward": {"rev-vdW-DF2_zero_point_change_to_the_top_eV": -0.17, "rev-vdW-DF2_prefactor_over_the_top_at_300_°C_per_s": "3.1e+12", "log10_rate_constant_per_s": {"rev-vdW-DF2": [11.2, 11.4, 11.6], "r²SCAN+rVV10": [11.1, 11.4, 11.6], "optB88-vdW": [10.8, 11.1, 11.4], "RPBE": [9.8, 10.3, 10.7], "range": [1.4, 1.1, 0.9], "range_without_RPBE": [0.4, 0.3, 0.2]}}, "backward": {"rev-vdW-DF2_zero_point_change_to_the_top_eV": -0.05, "rev-vdW-DF2_prefactor_over_the_top_at_300_°C_per_s": "2.4e+13", "log10_rate_constant_per_s": {"rev-vdW-DF2": [-5.7, -2.3, 0.1], "r²SCAN+rVV10": [-7.1, -3.5, -0.9], "optB88-vdW": [-6.1, -2.7, -0.2], "RPBE": [-3.5, -0.5, 1.7], "range": [3.6, 3.0, 2.6], "range_without_RPBE": [1.4, 1.2, 1.0]}}, "from_the_gas": {"about": "Of an ideal gas that is trapped at every collision, and then either leaves or takes this step, on 15 sites a nm². It assumes a free way to where the path begins, which may be a ready hole in the layer, so the real chance may be orders of magnitude lower.", "collisions_per_site_and_s_at_10_Pa": [14000.0, 13000.0, 12000.0], "log10_chance_per_collision_if_the_way_in_is_free": {"rev-vdW-DF2": [0.0, 0.0, -0.1], "r²SCAN+rVV10": [0.0, 0.0, 0.0], "optB88-vdW": [0.0, 0.0, -0.1], "RPBE": [-7.2, -6.5, -6.0], "range": [7.2, 6.5, 6.0], "range_without_RPBE": [0.0, 0.0, 0.1]}}}, "in_rev-vdW-DF2": {"apart": {"CH3OH*": "O to 1 Mo", "CH3O*": "O to 3 Mo", "H*": "H to 3 Mo"}, "along_the_path": {"before": {"eV_against_the_top_on_the_structures_mesh": -0.13, "parting_O5–H6_Å": 0.99, "bonded": "O to 1 Mo"}, "top": {"eV_against_the_top_on_the_structures_mesh": 0.0, "parting_O5–H6_Å": 1.17, "bonded": "O to 2 Mo"}, "after": {"eV_against_the_top_on_the_structures_mesh": -1.76, "parting_O5–H6_Å": 2.73, "bonded": "O to 3 Mo; H to 3 Mo"}}, "at_the_top": {"bonds_to_the_slab_Å": {"O5–Mo(s)": [2.3, 2.31]}, "own_bonds_Å": {"C1–H2": 1.1, "C1–H3": 1.1, "C1–H4": 1.1, "C1–O5": 1.45, "O5–H6": 1.17}, "bader_charge_e": -0.37, "bader_charges_e": {"C1": 0.44, "H2": 0.02, "H3": 0.03, "H4": 0.02, "O5": -1.11, "H6": 0.23}, "work_function_eV": {"the_layer_alone": 3.73, "with_it": 3.56}, "wavenumbers_cm-1": "995i 79 113 169 198 251 295 720 932 1090 1114 1308 1396 1426 1436 2922 2998 3010", "to_the_nearest_spectators_Å": ["H4–H(l) 2.29", "H2–H(l) 2.72", "H4–H(l) 3.82"], "structure_Å": "C1 0.00 0.00 3.04; H2 0.85 -0.51 3.51; H3 -0.92 -0.19 3.61; H4 0.20 1.08 2.98; O5 -0.16 -0.51 1.70; H6 0.37 -1.52 1.42; Mo(s) -1.57 -0.12 -0.09; Mo(s) 1.17 -0.16 -0.16; H(l) -1.86 2.04 2.70; H(l) 3.28 0.36 2.66; H(l) 3.18 3.40 2.40"}}, "notes": ["Some of the clean face's values are from a cell of another width."], "doubts": ["The barrier to getting through the layer from the gas has no estimate here, and may be what limits this step."], "run_times": ["a search for a fragment's layers with the learned potential PET-MAD (172 atoms): 2,164 s on 16 vCPUs (Intel Xeon).", "anneals by molecular dynamics, and relaxations with a learned potential, and not DFT (136 atoms): 90 s on one shared H100.", "relaxations with a learned potential, and not DFT (136 atoms): 2 s on one shared H100.", "rev-vdW-DF2 relaxation of a slab in our DFT code, 4 runs (136 atoms): 226 to 452 s each on 16 vCPUs (AMD EPYC).", "rev-vdW-DF2 single point on a slab in our DFT code, with a search for lower electronic states, 4 runs (136 to 142 atoms): 117 to 1,660 s each on 16 vCPUs (AMD EPYC, Intel Xeon).", "a search for a fragment's poses with the learned potential PET-MAD (106 atoms): 229 s on 16 vCPUs (AMD EPYC).", "a search for a step's saddles with the learned potential PET-MAD, 2 runs (106 to 142 atoms): 1,126 to 1,197 s each on 16 vCPUs (AMD EPYC, Intel Xeon).", "a search for a fragment's poses among spectators with the learned potential PET-MAD (142 atoms): 539 s on 16 vCPUs (AMD EPYC).", "rev-vdW-DF2 search for a saddle and its ends in our DFT code, with the learned potential PET-MAD choosing the steps (142 atoms): 2,770 s on 16 vCPUs (AMD EPYC).", "r²SCAN+rVV10 single point on a slab in our DFT code, with a search for lower electronic states, 2 runs (136 to 142 atoms): 258 to 560 s each on 16 vCPUs (AMD EPYC, Intel Xeon).", "optB88-vdW single point on a slab in our DFT code, with a search for lower electronic states, 2 runs (136 to 142 atoms): 183 to 295 s each on 16 vCPUs (Intel Xeon).", "RPBE single point on a slab in our DFT code, with a search for lower electronic states, 2 runs (136 to 142 atoms): 91 to 321 s each on 16 vCPUs (AMD EPYC, Intel Xeon).", "rev-vdW-DF2 force constants of an adsorbate by finite differences in our DFT code (142 atoms): 1,696 s on 16 vCPUs (AMD EPYC)."]}